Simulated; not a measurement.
{"formula": "Ca2AgAu3Sn4", "space_group": "P-4m2", "property": "plasma frequency and Fermi velocity", "method": {"name": "r²SCAN", "program": "The DFT code and BoltzTraP2 26.3.1", "known_error": "In our tests on 28 metals, its plasma frequencies missed the measured ones by 13% in the median and were mostly too high, most of all in the magnets Fe and FeSn, at 1.7 and 2.6 times the measured."}, "notes": ["BoltzTraP2 interpolated the bands from 550 irreducible k-points. The sums over the Fermi surface are at 300 K, without spin–orbit coupling. The plasma frequency is Drude's, unscreened. All electrons are taken to have one mean free path λ, which isn't calculated. Correlations that make electrons heavier are left out.", "The remaining notes are on the crystal's structure and ground state.", "r²SCAN puts grey tin, the reference for Sn, about 0.1 eV per atom too far below white tin, the metal (against the real difference in Mehl et al., arXiv:2010.07168). So a metal's formation energy can be about 0.1 eV too high for each Sn atom, as our fit to measured intermetallics also finds, with a wide scatter. That changes its energy above the hull only where elemental Sn is a competing phase."], "structure": {"cell": {"a": 4.553, "c": 11.668}, "sites": [["Ca", "2g", 0, 0.5, 0.236], ["Ag", "1a", 0, 0, 0], ["Au", "1b", 0.5, 0.5, 0], ["Au", "2g", 0, 0.5, 0.641], ["Sn", "1c", 0.5, 0.5, 0.5], ["Sn", "1d", 0, 0, 0.5], ["Sn", "2g", 0, 0.5, 0.8665]], "relaxed_in": "r²SCAN", "starting_structure": "a calculated one from the Alexandria database"}, "values": {"plasma_frequency_eV": 5.13, "rms_fermi_velocity_1e5_m_per_s": 8.15, "resistivity_times_mean_free_path_1e-16_ohm_m2": 15.9, "lowest_plasma_frequency_eV": 4.98, "highest_plasma_frequency_eV": 5.2, "resistivity_times_mean_free_path_along_best_axis_1e-16_ohm_m2": 15.0, "resistivity_times_mean_free_path_along_worst_axis_1e-16_ohm_m2": 18.1}, "ground_state": {"method": "r²SCAN", "program": "dft", "energy_above_hull_meV_per_atom": 53, "magnetic_order": "none"}, "notes_on_the_results": {"notes": ["The plasma frequency is 5.20 eV in the ab plane and 4.98 along c, with a root mean square of 5.13. On their own k-mesh, these sums have 0.37 states per eV and atom at the Fermi level.", "The resistivity times λ is 15.0 × 10⁻¹⁶ Ω m² in the ab plane and 18.1 along c, with a harmonic mean of 15.9."]}, "run_times": {"this_property": ["r²SCAN single point with band energies (10 atoms, 196 k-points, bands at 40 k-points): 33 s on 4 vCPUs (AMD EPYC).", "r²SCAN single point with band energies, 6 runs (10 atoms, 196 k-points): from 19 s (bands at 93 k-points) to 45 s (bands at 320 k-points) on 16 vCPUs (AMD EPYC), summing to 3.4 min.", "BoltzTraP2, band interpolation and Boltzmann transport, 4 runs (10 atoms): from 7 s (5 bands, 40 irreducible k-points) to 10 s (6 bands, 93 irreducible k-points) on 4 vCPUs (AMD EPYC), summing to 33 s.", "Together these used 59 vCPU-minutes."]}}